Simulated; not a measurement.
{"formula": "AgMnOSe", "space_group": "P4/nmm", "property": "relaxed structure and formation energy", "method": {"name": "r²SCAN", "program": "dft", "known_error": "On magnetic metals in our tests, it missed measured formation enthalpies by 0.08 eV per atom and volumes by 2% on average. Its competing phases and elements may have used any of our builds. Put on one zero, their energies agreed within 0.13 meV per atom in nine of ten, but about one magnetic run in fifty ended in another state."}, "notes": ["A learned potential took the relaxation's first steps, and DFT finished it. No distortion of lower symmetry was looked for, except any that an order of spins or orbitals brings, so the crystal may be unstable against one.", "The hull is built from a list of measured and predicted phases of these elements, in the same method. Most of those were relaxed by a learned potential and then loosely by DFT, which in a few left the potential's cell as it was.", "In our tests the cohesive energies of 22 transition metals missed by 0.4 eV per atom on average, and a compound carries its elements' errors in proportion.", "The states at the Fermi level are averaged over about 0.1 eV.", "Our list of phases has no other structure of this formula, so none was compared.", "Without a U, r²SCAN can turn an insulating sulfide or selenide with moments into a metal, as r²SCAN did GaV₄S₈ in our tests, though most such metals had no gap in HSE06 either.", "r²SCAN can give a metal moments that are too large, or that the real one lacks, and can choose the wrong order."], "values": {"formation_energy_eV_per_atom": -0.937, "energy_above_hull_meV_per_atom": 150, "cohesive_energy_eV_per_atom": 3.8, "band_gap_eV": 0.0, "states_at_fermi_level_per_eV_per_atom": 0.27, "unenhanced_sommerfeld_coefficient_mJ_per_K2_per_mol_of_atoms": 0.63, "density_g_per_cm3": 5.65, "volume_Å3_per_atom": 18.93, "magnetic_order": "antiferromagnetic", "kind_of_order_is_decided_in_this_method": true, "net_moment_μB_per_formula_unit": 0.0, "dimensions_of_bonding": 3, "is_polar": false, "nearest_neighbours_Å": {"Mn–O": 2.04, "Mn–Se": 2.56, "Ag–Se": 2.68}, "neighbours": {"Ag": "4 Se at 2.68 Å and 4 Ag at 2.82 Å [AgSe₄ tetrahedron, angles 96 to 117°]", "Mn": "4 O at 2.04 Å and 1 Se at 2.56 Å [MnO₄Se square pyramid]", "O": "4 Mn at 2.04 Å", "Se": "1 Mn at 2.56 Å and 4 Ag at 2.68 Å"}, "shortest_distances_of_other_pairs_Å": {"Mn–Mn": 2.94}, "lowest_mixture_of_other_formulas": [{"formula": "Mn3O4", "space_group": "I4_1/amd", "share_of_atoms": 0.438, "formation_energy_eV_per_atom": -2.083}, {"formula": "Ag2Se", "space_group": "P2_12_12_1", "share_of_atoms": 0.375, "formation_energy_eV_per_atom": -0.132, "structure_is_from": "the Materials Project"}, {"formula": "MnSe2", "space_group": "P-3m1", "share_of_atoms": 0.188, "formation_energy_eV_per_atom": -0.675, "structure_is_by_analogy": true}], "energy_above_that_mixture_meV_per_atom": 150}, "structure": {"origin_choice": 2, "cell": {"a": 3.983, "c": 9.545}, "sites": [["Ag", "2a", 0.75, 0.25, 0], ["Mn", "2c", 0.25, 0.25, 0.4551], ["O", "2b", 0.75, 0.25, 0.5], ["Se", "2c", 0.25, 0.25, 0.1873]], "relaxed_in": "r²SCAN", "before_relaxation": {"source": "a calculated one from the Open Quantum Materials Database", "space_group": "P4/nmm", "origin_choice": 2, "cell": {"a": 4.06, "c": 9.651}, "sites": [["Ag", "2a", 0.75, 0.25, 0], ["Mn", "2c", 0.25, 0.25, 0.4536], ["O", "2b", 0.75, 0.25, 0.5], ["Se", "2c", 0.25, 0.25, 0.1784]]}}, "notes_on_the_results": {"notes": ["Through its 4 Se, Ag shares edges with 4 Ag, and corners with 4 Ag (Ag–Se–Ag 96°) and 4 Mn. Through its 4 O and 1 Se, Mn shares edges with 4 Mn, and corners with 4 Ag and 4 Mn (Mn–O–Mn 156°).", "The formation energy is relative to fcc Ag, antiferromagnetic δ-Mn (lower in r²SCAN than its usual form), O₂ molecules and trigonal Se.", "The MnSe₂ in the mixture lies 46 meV per atom below a measured form, which is in space group Pa-3 (COD 1010097).", "It has no gap, as the valence and conduction bands overlap, by at least 0.60 eV."]}, "run_times": {"relaxation_and_ground_state": ["The learned potential PET-OMat, first guess at the structure, which DFT may not use (8 atoms): 8 s on 4 vCPUs (AMD EPYC).", "r²SCAN single point, 9 runs (spin-polarised): from 10 s (8 atoms, 64 k-points) to 37 s (8 atoms, 588 k-points) on 4 vCPUs (AMD EPYC), summing to 3.7 min.", "r²SCAN single point, 3 runs (spin-polarised, light settings): from 13 s (16 atoms, 150 k-points) to 33 s (32 atoms, 72 k-points) on 16 vCPUs (AMD EPYC), summing to 60 s.", "r²SCAN relaxation, 2 runs (8 atoms, 256 k-points, spin-polarised, 6 steps): 15 to 16 s each on 16 vCPUs (AMD EPYC).", "r²SCAN single point with band energies, 2 runs (8 atoms, 588 k-points, spin-polarised): 22 s (bands at 156 k-points) and 36 s (bands at 459 k-points) on 16 vCPUs (AMD EPYC).", "r²SCAN single point with band energies, 2 runs (8 atoms, 588 k-points, spin-polarised): 45 s (bands at 11 k-points) and 46 s (bands at 21 k-points) on 4 vCPUs (AMD EPYC).", "Together these used 61 vCPU-minutes."]}}